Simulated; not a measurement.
{"formula": "NiV2O6", "space_group": "C2/c", "property": "band gap and magnetic moments under pressure", "method": {"name": "r²SCAN+U (U = 2.4 eV on Ni and 1 eV on V), from cells of slightly less and more volume with the shape and atoms relaxed, at 0 K", "program": "dft", "known_error": "In our tests of r²SCAN on nine mostly stiff crystals without moments, the gap's dE/d ln V was on average 1.0 eV from the measured one and its dE/dP 7 meV per GPa, though a soft crystal's error per GPa can be many times that, and those tests say nothing of a magnet's slopes."}, "notes": ["The remaining notes are on the crystal's structure and ground state.", "In our tests on oxides of divalent Mn or Ni, the gap in r²SCAN with a U was mostly too narrow, by up to 1.8 eV.", "r²SCAN+U can choose the wrong magnetic order, or give one to a crystal that really has none."], "caution": "Some of these results are doubtful; see the notes after them.", "values": {"gap_slope_with_pressure_meV_per_GPa": -30.9, "gap_slope_with_log_volume_eV": 2.17, "least_direct_gap_slope_with_log_volume_eV": null, "log_moment_slope_with_log_volume": -0.05, "hydrostatic_bulk_modulus_GPa": 70.3}, "structure": {"cell": {"a": 9.902, "b": 8.893, "c": 5.742, "beta": 110.99}, "sites": [["Ni", "4e", 0, 0.0833, 0.25], ["V", "8f", 0.2039, 0.4078, 0.2427], ["O", "8f", 0.1138, 0.0809, 0.6392], ["O", "8f", 0.1386, 0.4896, 0.9436], ["O", "8f", 0.1466, 0.2331, 0.2248]], "relaxed_in": "r²SCAN+U (U = 2.4 eV on Ni and 1 eV on V)", "starting_structure": "a calculated one from the Materials Project"}, "ground_state": {"method": "r²SCAN+U", "program": "dft", "energy_above_hull_meV_per_atom": 1, "band_gap_eV": 2.89, "magnetic_order": "ferromagnetic", "kind_of_order_is_decided_in_this_method": false}, "notes_on_the_results": {"notes": ["With 2% less and more volume (steps of 0.02 in ln V), and the shape and atoms relaxed, in the same magnetic order, the pressure changes by +1.46 and −1.35 GPa, which is a bulk modulus of 70.3 GPa. Each 1% of volume changes a by 0.26%, b by 0.44% and c by 0.27%, and the angles too.", "The r²SCAN+U gap changes by −44 meV when squeezed and by +43 meV when stretched, so dE/d ln V is 2.17 eV and dE/dP is −30.9 meV per GPa.", "The least direct gap changes by −42 meV when squeezed and by +30 meV when stretched. Those make no single slope. The squeezed side alone gives a dE/d ln V of 2.10 eV and the stretched side 1.52, and neither counts as a result.", "The integral of the spin density's size, which is 0.23 μB per atom, changes by +0.11% when squeezed and by −0.11% when stretched, so d ln m/d ln V is −0.05. The net moment doesn't change.", "The remaining notes are on the crystal's structure and ground state.", "The magnetic order is undecided, since the lowest states are too close to rank with confidence.", "The gap depends on the order: in r²SCAN+U and on the same k-points, another state, with opposed spins and no net moment, has a gap that is 0.08 eV wider."]}, "run_times": {"this_property": ["r²SCAN+U relaxation in a fixed cell, 9 runs (18 atoms, 168 k-points, spin-polarised): from 28 s (2 steps) to 63 s (5 steps) on 16 vCPUs (AMD EPYC), summing to 6.8 min.", "r²SCAN+U single point with band energies, 3 runs (18 atoms, 168 k-points, bands at 62 k-points, spin-polarised): 17 to 21 s each on 16 vCPUs (AMD EPYC), summing to 59 s.", "Together these used 2.1 vCPU-hours."]}}